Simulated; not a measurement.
{"material": "ReBe2", "structure_type": "space group P6_3/mmc", "space_group": "P6_3/mmc (194)", "method": "Plane-wave PAW DFT, on a perfect, fully ordered crystal. r²SCAN, PBEsol and RPBE each relaxed it at 0 K within its space group, and searched its primitive cell for a lower electronic or magnetic state. Each keeps its own lattice. The main method is r²SCAN, whose lattice and moments any further method takes, with no such search. Spin–orbit coupling is left out unless it's named. The linearised Boltzmann equation was solved with harmonic phonons and their couplings from density-functional perturbation theory. It leaves out thermal expansion, anharmonicity, defects, and scattering by other electrons or by spins. A mean resistivity is that of the mean conductivity. A mean free path is the Fermi surface's ρλ over the resistivity, unless it's weighted by the current.", "lab_check": "This method missed its lab check. At room temperature the main method differed from the measured phonon-limited resistivities of 10 compounds by a factor of 1.6 on average (7 too low). Studies of one compound can differ by 70%. It differed from 16 less certain values, most of which include defects' resistance, by a factor of 1.9 on average (15 too low).", "conventional_cell_by_method": {"r²SCAN": {"a_A": 4.3567, "c_A": 7.1087}, "PBEsol": {"a_A": 4.3437, "c_A": 7.085}, "RPBE": {"a_A": 4.3965, "c_A": 7.1708}}, "primitive_cell_in_r²SCAN": {"vectors_A": [[4.3567, 0.0, 0.0], [-2.1783, 3.773, 0.0], [0.0, 0.0, 7.1087]], "fractional_sites": [["Re", 0.3333, 0.6667, 0.0618], ["Re", 0.6667, 0.3333, 0.5618], ["Re", 0.6667, 0.3333, 0.9382], ["Re", 0.3333, 0.6667, 0.4382], ["Be", 0.0, 0.0, 0.0], ["Be", 0.0, 0.0, 0.5], ["Be", 0.8309, 0.6618, 0.25], ["Be", 0.3382, 0.1691, 0.25], ["Be", 0.8309, 0.1691, 0.25], ["Be", 0.1691, 0.3382, 0.75], ["Be", 0.6618, 0.8309, 0.75], ["Be", 0.1691, 0.8309, 0.75]]}, "by_method": {"r²SCAN": {"resistivity_uohm_cm": {"295 K": {"along a": 17.1, "along c": 11.8, "mean": 14.9}, "373 K": {"along a": 22.7, "along c": 15.6, "mean": 19.7}, "673 K": {"along a": 43.1, "along c": 29.5, "mean": 37.4}}, "at_295_K": {"mean_free_path_nm": {"along a": 6.48, "along c": 6.33}, "current_weighted_mean_free_path_nm": {"along a": 6.9, "along c": 6.94}}, "on_the_0_K_Fermi_surface": {"electron_phonon_coupling": 0.471, "transport_coupling": {"along a": 0.468, "along c": 0.481}, "log_mean_phonon_meV": 25.0, "squared_plasma_energy_eV2": {"along a": 28.4, "along c": 43.3}}}, "PBEsol": {"resistivity_uohm_cm": {"295 K": {"along a": 16.7, "along c": 11.5, "mean": 14.5}, "373 K": {"along a": 22.2, "along c": 15.1, "mean": 19.2}, "673 K": {"along a": 42.1, "along c": 28.7, "mean": 36.4}}, "at_295_K": {"mean_free_path_nm": {"along a": 6.6, "along c": 6.49}, "current_weighted_mean_free_path_nm": {"along a": 7.03, "along c": 7.11}}, "on_the_0_K_Fermi_surface": {"electron_phonon_coupling": 0.447, "transport_coupling": {"along a": 0.442, "along c": 0.451}, "log_mean_phonon_meV": 25.2, "squared_plasma_energy_eV2": {"along a": 27.5, "along c": 41.6}}}, "RPBE": {"resistivity_uohm_cm": {"295 K": {"along a": 19.2, "along c": 13.3, "mean": 16.7}, "373 K": {"along a": 25.3, "along c": 17.4, "mean": 22.0}, "673 K": {"along a": 47.2, "along c": 32.4, "mean": 41.0}}, "at_295_K": {"mean_free_path_nm": {"along a": 5.83, "along c": 5.77}, "current_weighted_mean_free_path_nm": {"along a": 6.23, "along c": 6.34}}, "on_the_0_K_Fermi_surface": {"electron_phonon_coupling": 0.478, "transport_coupling": {"along a": 0.474, "along c": 0.482}, "log_mean_phonon_meV": 23.8, "squared_plasma_energy_eV2": {"along a": 25.8, "along c": 38.8}}}, "r²SCAN with spin–orbit coupling": {"resistivity_uohm_cm": {"295 K": {"along a": 18.9, "along c": 13.4, "mean": 16.6}, "373 K": {"along a": 25.2, "along c": 17.8, "mean": 22.1}, "673 K": {"along a": 48.1, "along c": 33.8, "mean": 42.2}}, "at_295_K": {"mean_free_path_nm": {"along a": 6.02, "along c": 6.09}, "current_weighted_mean_free_path_nm": {"along a": 6.42, "along c": 6.68}}, "on_the_0_K_Fermi_surface": {"electron_phonon_coupling": 0.467, "transport_coupling": {"along a": 0.466, "along c": 0.477}, "log_mean_phonon_meV": 25.2, "squared_plasma_energy_eV2": {"along a": 25.7, "along c": 37.8}}}}, "mean_resistivity_at_295_K": {"range_across_methods_as_percent_of_their_mean": 14.0, "over_copper's_in_the_same_functional": {"r²SCAN": 8.96, "PBEsol": 8.94, "RPBE": 8.95, "r²SCAN with spin–orbit coupling": 10.0}}, "convergence_in_r²SCAN_at_295_K": {"meshes": {"electrons": [16, 16, 8], "phonons": [4, 4, 2], "scattering": [16, 16, 8]}, "compared_with": "only a scattering mesh of half the divisions", "largest_change_of_the_resistivity_along_an_axis_percent": -0.9}, "run_times": ["r²SCAN relaxation of the crystal, with a search for lower electronic states, in the DFT code (12 atoms): 59 s on 32 vCPUs (Intel Xeon).", "PBEsol relaxation of the crystal, with a search for lower electronic states, in the DFT code (12 atoms): 41 s on 32 vCPUs (Intel Xeon).", "RPBE relaxation of the crystal, with a search for lower electronic states, in the DFT code (12 atoms): 76 s on 32 vCPUs (Intel Xeon).", "r²SCAN phonons and phonon-limited resistivity, in the DFT code, 2 runs (12 atoms): 91 to 97 s each on one H100.", "PBEsol phonons and phonon-limited resistivity, in the DFT code (12 atoms): 521 s on 32 vCPUs (AMD EPYC).", "RPBE phonons and phonon-limited resistivity, in the DFT code (12 atoms): 110 s on one H100.", "r²SCAN with spin–orbit coupling phonons and phonon-limited resistivity, in the DFT code, 2 runs (12 atoms): 250 to 255 s each on one H100.", "PBEsol phonons and phonon-limited resistivity, in the DFT code (12 atoms): 57 s on one H100.", "RPBE phonons and phonon-limited resistivity, in the DFT code (12 atoms): 1,739 s on 32 vCPUs (Intel Xeon)."]}